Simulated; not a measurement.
{"formula": "MoN2", "space_group": "P6_3/mmc", "property": "surface energy and band edges", "of": {"face": "(1 0 -1 0)", "termination": "Mo, with 4 N at 0.84 Å beneath it as cut"}, "method": {"name": "r²SCAN on a slab, with HSE06 for the band edges that are marked so", "program": "dft", "known_error": "In our tests on ten faces, ionisation energies were on average 0.4 eV off in HSE06 and 0.8 in r²SCAN, and up to 1.1 and 1.7 too low (MgO), and seven faces' affinities 0.3 and 0.4 eV off on average, and up to 0.9 and 1.2; the surface energy is untested."}, "notes": ["The band edges given are the crystal's own.", "The surface stress is rough: in our test on one face of a metal, it went from 0.8 to 1.9 N/m with the mesh and the thickness.", "The cut breaks 17.8 Mo–N (2.09 Å) bonds per nm², for the two new faces together.", "The slab is bare and stoichiometric. A learned potential (PET-OMat) chose its cut and starting positions, from which r²SCAN relaxed it, with its middle held. A reconstruction may have been missed.", "The remaining notes are on the crystal's structure and ground state.", "The gap in r²SCAN is typically 20 to 30% too narrow, by our tests."], "caution": "Some of these results are doubtful; see the notes after them.", "structure": {"cell": {"a": 2.912, "c": 7.715}, "sites": [["Mo", "2c", "1/3", "2/3", 0.25], ["N", "4e", 0, 0, 0.0893]], "relaxed_in": "r²SCAN", "starting_structure": "a calculated one from the Open Quantum Materials Database", "slab": {"atoms": 42, "thickness_A": 17.7, "surface_cell": {"a": 2.91, "b": 7.72, "gamma": 90.0}}}, "values": {"surface_energy_J_per_m2": 3.06, "ionisation_energy_eV": 4.26, "electron_affinity_eV": 3.02, "ionisation_energy_hse06_eV": 4.49, "electron_affinity_hse06_eV": 2.91, "work_function_eV": 4.04, "gap_at_face_eV": 0.0, "tensile_surface_stress_averaged_over_directions_N_per_m": 2.1, "outer_atoms_move_out_from_slab_middle_A": {"Mo": -0.12}}, "ground_state": {"method": "r²SCAN", "program": "dft", "energy_above_hull_meV_per_atom": 32, "magnetic_order": "none"}, "notes_on_the_results": {"notes": ["The face has states of its own at the Fermi level. Moments or a larger reconstruction could open a gap and lower the energy.", "HSE06 was run on a mesh that is coarse for a slab with no gap, so its band edges are less sure."]}, "run_times": {"this_property": ["The learned potential PET-OMat, first guess at the structure, which DFT may not use (6 atoms): 9 s on 4 vCPUs (Intel Xeon).", "The learned potential PET-OMat, screening and relaxations of candidate slabs, 3 runs (at most 128 atoms): from 46 s (1 face) to 4.7 min (13 faces) on 16 vCPUs (Intel Xeon), summing to 6.5 min.", "r²SCAN relaxation in a fixed cell (12 atoms, 36 k-points, cell with vacuum, 5 steps): 8 s on 4 vCPUs (AMD EPYC).", "r²SCAN relaxation in a fixed cell, 7 runs (cell with vacuum): from 6 s (12 atoms, 169 k-points, 3 steps) to 31 s (42 atoms, 65 k-points, 5 steps) on 16 vCPUs (AMD EPYC), summing to 1.9 min.", "r²SCAN single point, 7 runs: from 5 s (12 atoms, 49 k-points, cell with vacuum) to 24 s (6 atoms, 3,458 k-points) on 4 vCPUs (AMD EPYC), summing to 96 s.", "r²SCAN single point, 5 runs (cell with vacuum): from 8 s (18 atoms, 361 k-points) to 32 s (42 atoms, 133 k-points) on 16 vCPUs (AMD EPYC), summing to 95 s.", "HSE06 single point (6 atoms, 324 k-points): 8 s on 16 vCPUs (AMD EPYC).", "r²SCAN single point with band energies, 2 runs (6 atoms, bands at 1 k-point): 4 s (324 k-points) and 4 s (147 k-points) on 4 vCPUs (AMD EPYC).", "r²SCAN single point with band energies (48 atoms, 40 k-points, bands at 27 k-points, cell with vacuum): 40 s on 16 vCPUs (AMD EPYC).", "HSE06 single point, 3 runs (cell with vacuum): from 11 s (12 atoms, 49 k-points) to 44 s (30 atoms, 21 k-points) on 16 vCPUs (AMD EPYC), summing to 95 s.", "Together these used 3.4 vCPU-hours.", "These runs were for 3 cuts of its faces together."]}}